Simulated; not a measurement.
{"material": "amorphous SiO₂/largely crystalline HfO₂ with an oxide layer of 50% Ho and 50% W", "family": "dipole layers between amorphous silica and largely crystalline hafnia", "design": {"dopant": "W", "codopant": "Ho", "share": 50}, "added_cations_1e14_per_cm2": {"Ho": 3.63, "W": 3.63}, "method": "Learned potentials made this structure. NEP89 quenched the two films, and PET-MAD relaxed them, and then, with every mass set to 25 u, melted the middle of the stack at 5000 K, held it at 3200 K for 4.5 ps, cooled it to 1400 K in 9 ps and then to 100 K, and relaxed it. r²SCAN in our DFT code at 500 eV (PAW, Γ point, dipole correction) then relaxed it for up to 12 steps, towards 0.12 eV/Å. Atoms tagged 0 stayed where the potentials put them, and those tagged 2 moved as one body. The undoped stacks' and crystalline oxides' values were calculated beforehand in our DFT code, with the same PAW files. A threshold shift is the vacuum step of a blank, which is the same stack with a layer of HfO₂, less this stack's. The learned potential is poor for open 4f shells, so it melted Y in place of Ho, and only the DFT relaxation tells the two apart. There Ho is trivalent, with its 4f electrons held in the core, so their levels are left out of the gap.", "check_against_measurements": "This method missed its check: for six elements, differences between mean shifts were 0.32 V off, where 0.25 was allowed and predicting no change gives 0.44. That supports a large change's direction, and not its size. The other quantities are unchecked. No measured shift was compared for Ho. No measured shift was compared for W.", "limits": "There is no silicon channel, gate metal or fixed charge, and the layer was put at the interface by hand. The potentials have no explicit long-range electrostatics. PET-MAD's energies favour large dipoles more than r²SCAN's do, so it probably exaggerates differences between layers. The slab's free faces can set its gap. The melt's height is fixed by an assumed volume for each oxide, which the added thickness mostly repeats.", "note": "This is one small glass. Its step scatters from glass to glass by 0.6 to 1.2 V, depending on the layer, so only the mean of many is a prediction. A state's shares are as our DFT code divides it among the atoms, and another division would give other shares.", "caution": "Some of these results are doubtful; see the notes after them.", "zero_of_the_shifts": "The blank only adds HfO₂ to HfO₂, which should shift nothing, yet its vacuum step lies 0.26 ± 0.05 V from that of the stack with no layer, for an unknown cause. So the zero of these shifts is unsure by about that much, and those from the blank were mostly more negative than the measured ones. This layer's mean shift is negative from the blank and positive from the stack with no layer, so the calculation doesn't show which way it moves a threshold.", "threshold_shift_of_all_cells_V": {"mean": -0.226, "standard_error": 0.082, "cells": 126, "mean_from_the_stack_with_no_layer": 0.037}, "r2SCAN": {"vacuum_step_hafnia_less_silica_eV": 0.422, "slab_gap_eV": 2.078, "highest_filled_state_shares": {"O": 0.96, "Si": 0.0, "Hf": 0.04, "W": 0.0, "Ho": 0.0}, "lowest_empty_state_shares": {"O": 0.4, "Si": 0.02, "Hf": 0.0, "W": 0.58, "Ho": 0.0}, "threshold_shift_V": -1.817, "largest_force_left_eV_per_angstrom": 0.084, "dopants": {"Ho": {"effective_coordination_number": 4.69, "oxygen_bond_angstrom": 2.215, "share_of_its_oxygens_on_Si": 0.44, "share_of_its_oxygens_on_Hf": 0.28}, "W": {"effective_coordination_number": 4.34, "oxygen_bond_angstrom": 1.817, "share_of_its_oxygens_on_Si": 0.19, "share_of_its_oxygens_on_Hf": 0.31}}, "Si_O_Si_bridges": 42, "oxygens_on_one_Si": 12, "O_O_bonds": 0}, "structure_from_the_learned_potentials": {"cell_angstrom": [10.5, 10.5, 30.0], "elements": "O O Si O Si O O O O O Si Si O O O O O O O Si O O Si O O O O O Si O O O O Si O Si O Si O O Si O O O Si O O O Si O Si Si Si Si Si O O O O O O O O O Si Si Si Si O Si O Si O O O Hf O O O O O O O Hf Hf O O O O O Hf Hf O O O O O O Hf Hf O O Hf O Hf O O Hf Hf O Hf Hf O O Hf O Hf O O Hf O O O O O O Hf O Hf O O Hf O O O Hf O Hf Hf O O Hf Hf O W O O O O Ho O O O Ho O W O O O O O W O Ho O O Ho O O W", "tags": "11101100100001111100010011001010101110101001101101000000001100000111111121221212111222211121221111211111122112211222122221212222112211121122211211111111111111111111111111", "positions_angstrom": [[3.336, 2.829, 11.82], [10.154, 4.182, 9.335], [1.232, 0.611, 9.332], [2.556, 7.418, 8.783], [3.004, 1.188, 11.736], [6.337, 9.691, 15.435], [2.048, 0.667, 7.956], [3.734, 3.728, 6.022], [1.279, 9.585, 9.916], [0.396, 8.59, 7.738], [4.088, 7.032, 8.432], [5.14, 9.681, 6.903], [4.251, 5.845, 7.345], [2.649, 6.539, 15.099], [4.266, 1.224, 16.613], [9.427, 5.281, 11.529], [0.085, 7.2, 9.889], [9.555, 7.895, 12.101], [7.866, 5.01, 7.633], [4.957, 4.532, 6.707], [5.914, 10.472, 8.105], [8.193, 0.046, 9.471], [1.022, 4.642, 8.596], [4.654, 8.32, 7.643], [4.148, 0.195, 11.181], [6.244, 9.268, 10.366], [7.579, 8.41, 7.934], [7.849, 2.363, 8.373], [9.88, 3.842, 10.892], [9.134, 9.117, 5.861], [0.704, 3.481, 11.781], [1.551, 3.405, 7.684], [6.912, 4.442, 9.962], [1.189, 8.236, 9.086], [5.578, 9.096, 12.873], [9.326, 6.813, 10.888], [2.547, 0.538, 13.179], [7.139, 3.821, 8.453], [5.127, 6.619, 9.634], [9.204, 5.132, 5.49], [2.232, 4.042, 11.446], [6.347, 9.361, 5.828], [3.873, 10.435, 6.23], [2.109, 4.676, 9.894], [5.662, 10.201, 11.604], [7.524, 7.031, 5.747], [5.71, 5.622, 11.947], [10.31, 1.296, 9.021], [2.306, 0.413, 6.372], [1.871, 1.362, 10.587], [7.704, 5.474, 6.085], [7.001, 9.549, 8.928], [0.225, 5.644, 5.878], [2.143, 3.384, 6.142], [7.676, 8.526, 6.308], [5.615, 3.677, 7.924], [6.231, 4.824, 5.678], [2.024, 1.841, 5.639], [2.84, 8.387, 12.778], [6.386, 1.071, 12.004], [0.423, 7.21, 5.422], [0.58, 5.734, 7.472], [1.295, 9.807, 5.706], [1.266, 4.502, 5.313], [0.193, 8.676, 6.146], [2.445, 7.718, 16.232], [6.364, 5.92, 10.508], [8.774, 1.548, 9.452], [7.755, 6.86, 10.418], [6.264, 8.577, 14.284], [4.802, 4.803, 16.273], [2.239, 9.505, 13.728], [9.225, 6.953, 22.852], [8.873, 2.535, 10.828], [7.475, 9.706, 24.626], [5.728, 8.417, 24.246], [4.022, 0.435, 21.041], [2.229, 4.433, 22.662], [7.47, 8.303, 20.731], [3.979, 2.023, 24.685], [8.844, 10.492, 19.029], [2.435, 3.183, 15.235], [5.721, 5.54, 19.027], [9.231, 3.174, 24.25], [0.477, 0.589, 23.152], [5.733, 4.425, 22.665], [0.481, 2.023, 24.679], [9.185, 7.794, 18.964], [0.47, 0.171, 21.048], [5.645, 0.213, 19.0], [9.226, 8.418, 24.244], [9.386, 9.349, 20.428], [3.972, 9.707, 24.62], [7.476, 7.265, 24.673], [3.834, 3.139, 20.573], [2.812, 0.144, 18.771], [4.057, 5.651, 21.012], [7.515, 5.59, 20.902], [7.477, 5.834, 23.146], [7.509, 1.478, 19.404], [7.299, 0.352, 21.072], [2.302, 5.795, 19.035], [5.737, 9.426, 20.582], [0.228, 4.64, 16.402], [2.235, 9.798, 20.486], [3.974, 7.267, 24.672], [3.977, 4.462, 24.618], [2.197, 4.395, 20.583], [9.297, 3.727, 17.278], [0.472, 9.708, 24.617], [3.975, 5.836, 23.146], [7.434, 6.86, 19.266], [7.573, 3.044, 20.846], [7.481, 2.021, 24.687], [3.978, 0.589, 23.158], [0.479, 4.464, 24.613], [4.112, 6.787, 19.237], [5.731, 9.676, 22.667], [2.228, 6.955, 22.848], [5.731, 3.171, 24.253], [2.23, 1.703, 22.864], [9.121, 2.672, 18.921], [5.727, 6.949, 22.856], [9.315, 5.242, 18.775], [2.224, 9.679, 22.662], [9.229, 4.428, 22.663], [2.23, 3.175, 24.248], [5.73, 1.7, 22.871], [4.08, 1.681, 19.184], [0.691, 3.18, 20.45], [9.228, 1.704, 22.866], [7.478, 0.586, 23.159], [0.4, 5.683, 20.927], [9.121, 9.702, 15.259], [7.415, 4.042, 16.699], [2.226, 8.419, 24.241], [0.866, 8.35, 20.009], [5.803, 4.148, 20.531], [0.476, 5.838, 23.14], [7.482, 4.462, 24.621], [9.221, 9.678, 22.666], [9.379, 4.059, 20.542], [0.425, 6.758, 18.867], [0.477, 7.268, 24.668], [8.278, 0.804, 15.717], [5.805, 8.112, 18.839], [7.256, 1.058, 17.131], [10.206, 6.884, 14.567], [5.494, 7.213, 14.751], [1.24, 5.007, 14.637], [3.846, 8.367, 20.455], [1.094, 7.502, 17.086], [9.612, 1.898, 16.178], [4.051, 6.697, 13.117], [2.619, 9.155, 15.325], [9.596, 8.351, 13.903], [7.237, 6.679, 16.889], [3.669, 7.788, 17.322], [3.4, 3.225, 17.874], [7.766, 8.091, 13.888], [2.506, 5.173, 12.566], [3.94, 2.942, 16.122], [7.079, 4.97, 14.27], [6.39, 2.996, 13.014], [7.682, 1.708, 14.329], [0.589, 9.419, 13.677], [4.959, 9.646, 17.183], [5.864, 2.718, 19.051], [5.086, 2.857, 14.634], [6.492, 5.393, 15.895]]}, "structure_after_r2SCAN": {"cell_angstrom": [10.5, 10.5, 30.0], "elements": "O O Si O Si O O O O O Si Si O O O O O O O Si O O Si O O O O O Si O O O O Si O Si O Si O O Si O O O Si O O O Si O Si Si Si Si Si O O O O O O O O O Si Si Si Si O Si O Si O O O Hf O O O O O O O Hf Hf O O O O O Hf Hf O O O O O O Hf Hf O O Hf O Hf O O Hf Hf O Hf Hf O O Hf O Hf O O Hf O O O O O O Hf O Hf O O Hf O O O Hf O Hf Hf O O Hf Hf O W O O O O Ho O O O Ho O W O O O O O W O Ho O O Ho O O W", "tags": "11101100100001111100010011001010101110101001101101000000001100000111111121221212111222211121221111211111122112211222122221212222112211121122211211111111111111111111111111", "positions_angstrom": [[3.445, 3.002, 11.507], [10.176, 4.169, 9.334], [1.185, 0.621, 9.297], [2.556, 7.418, 8.783], [3.08, 1.389, 11.464], [6.43, 10.023, 15.165], [2.048, 0.667, 7.956], [3.734, 3.728, 6.022], [1.238, 9.606, 9.901], [0.396, 8.59, 7.738], [4.088, 7.032, 8.432], [5.14, 9.681, 6.903], [4.251, 5.845, 7.345], [2.732, 6.831, 14.658], [4.4, 1.635, 15.979], [9.441, 5.317, 11.499], [0.127, 7.125, 9.801], [9.625, 8.011, 11.873], [7.866, 5.01, 7.633], [4.957, 4.532, 6.707], [5.914, 10.472, 8.105], [8.186, 0.046, 9.479], [1.022, 4.642, 8.596], [4.654, 8.32, 7.643], [4.173, 0.398, 10.821], [6.218, 9.26, 10.322], [7.579, 8.41, 7.934], [7.849, 2.363, 8.373], [9.953, 3.876, 10.902], [9.134, 9.117, 5.861], [0.832, 3.665, 11.754], [1.551, 3.405, 7.684], [6.927, 4.423, 9.972], [1.189, 8.236, 9.086], [5.478, 9.464, 12.722], [9.354, 6.835, 10.808], [2.687, 0.759, 12.904], [7.139, 3.821, 8.453], [5.152, 6.628, 9.602], [9.204, 5.132, 5.49], [2.351, 4.212, 11.302], [6.347, 9.361, 5.828], [3.873, 10.435, 6.23], [2.163, 4.791, 9.764], [5.646, 10.417, 11.376], [7.524, 7.031, 5.747], [5.764, 5.648, 11.869], [10.263, 1.277, 8.945], [2.306, 0.413, 6.372], [1.809, 1.495, 10.468], [7.704, 5.474, 6.085], [7.001, 9.549, 8.928], [0.225, 5.644, 5.878], [2.143, 3.384, 6.142], [7.676, 8.526, 6.308], [5.615, 3.677, 7.924], [6.231, 4.824, 5.678], [2.024, 1.841, 5.639], [2.879, 8.585, 12.341], [6.424, 1.297, 11.577], [0.423, 7.21, 5.422], [0.58, 5.734, 7.472], [1.295, 9.807, 5.706], [1.266, 4.502, 5.313], [0.193, 8.676, 6.146], [2.542, 8.024, 15.772], [6.406, 5.953, 10.446], [8.764, 1.55, 9.467], [7.792, 6.858, 10.299], [6.341, 8.922, 14.019], [4.969, 5.142, 15.728], [2.315, 9.714, 13.305], [9.397, 7.446, 22.217], [8.954, 2.557, 10.837], [7.648, 10.198, 23.991], [5.9, 8.909, 23.611], [4.165, 0.923, 20.404], [2.402, 4.926, 22.028], [7.631, 8.773, 20.109], [4.151, 2.516, 24.05], [8.979, 10.928, 18.314], [2.551, 3.585, 14.633], [5.882, 5.978, 18.393], [9.404, 3.667, 23.615], [0.649, 1.082, 22.517], [5.905, 4.917, 22.031], [0.653, 2.516, 24.044], [9.352, 8.24, 18.391], [0.637, 0.656, 20.383], [5.814, 0.662, 18.393], [9.398, 8.91, 23.61], [9.531, 9.848, 19.778], [4.145, 10.2, 23.985], [7.649, 7.758, 24.038], [4.002, 3.605, 19.974], [3.072, 0.495, 18.104], [4.236, 6.101, 20.402], [7.669, 6.055, 20.282], [7.649, 6.327, 22.511], [7.657, 1.928, 18.785], [7.516, 0.798, 20.43], [2.467, 6.239, 18.451], [5.907, 9.872, 19.97], [0.509, 4.969, 16.027], [2.389, 10.241, 19.871], [4.146, 7.76, 24.037], [4.149, 4.955, 23.983], [2.375, 4.834, 19.971], [9.492, 4.098, 16.781], [0.645, 10.201, 23.982], [4.148, 6.329, 22.511], [7.592, 7.325, 18.651], [7.721, 3.504, 20.221], [7.653, 2.514, 24.052], [4.15, 1.082, 22.523], [0.651, 4.956, 23.979], [4.276, 7.222, 18.674], [5.903, 10.168, 22.033], [2.4, 7.448, 22.213], [5.904, 3.664, 23.618], [2.402, 2.196, 22.229], [9.344, 3.054, 18.388], [5.899, 7.442, 22.221], [9.46, 5.658, 18.204], [2.397, 10.172, 22.027], [9.402, 4.921, 22.028], [2.402, 3.668, 23.613], [5.902, 2.193, 22.236], [4.249, 2.133, 18.61], [0.856, 3.643, 19.885], [9.4, 2.196, 22.231], [7.651, 1.079, 22.524], [0.562, 6.15, 20.31], [9.246, 9.99, 14.962], [7.58, 4.414, 16.308], [2.398, 8.912, 23.607], [1.031, 8.808, 19.421], [5.972, 4.614, 19.92], [0.648, 6.331, 22.506], [7.654, 4.954, 23.986], [9.393, 10.171, 22.031], [9.536, 4.5, 19.968], [0.559, 7.161, 18.361], [0.65, 7.76, 24.033], [8.43, 1.183, 15.273], [5.934, 8.553, 18.254], [7.364, 1.661, 16.569], [10.208, 7.184, 14.356], [5.651, 7.49, 14.401], [1.272, 5.346, 14.188], [4.011, 8.834, 19.868], [1.172, 7.907, 16.568], [9.784, 2.284, 15.617], [4.139, 6.967, 12.871], [2.745, 9.433, 14.875], [9.659, 8.654, 13.644], [7.49, 7.065, 16.361], [3.784, 8.123, 16.808], [3.468, 3.606, 17.284], [7.812, 8.548, 13.449], [2.674, 5.416, 12.292], [4.05, 3.346, 15.543], [7.386, 5.296, 13.884], [6.556, 3.291, 12.526], [7.855, 1.949, 13.794], [0.659, 9.665, 13.251], [4.866, 10.081, 16.737], [5.996, 3.164, 18.45], [5.205, 3.248, 14.048], [6.697, 5.746, 15.446]]}, "notes_on_the_results": {"known_limit": "Where our DFT code holds a lanthanide's 4f shell in the core, it uses pslibrary's PAW files with an added f projector. That projector was set by agreement with VASP, so a repeat in VASP isn't wholly independent. "}, "run_times": ["melt and quench of 2 cells with the learned potential PET-MAD, 64 runs (170 atoms): 2,266 to 6,085 s each on 4 vCPUs (AMD EPYC, Intel Xeon).", "r²SCAN relaxation in our DFT code, 127 runs (170 atoms): 151 to 2,371 s each on 16 vCPUs (AMD EPYC, Intel Xeon).", "HSE06 single point in our DFT code, 4 runs (170 atoms): 523 to 592 s each on 16 vCPUs (AMD EPYC)."]}